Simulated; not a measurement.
{"formula": "Sc5CS5", "space_group": "C2/m", "property": "optical response and colour of a metal", "method": {"name": "r²SCAN", "program": "dft", "known_error": "In our tests on 21 metals, its reflectance near 633 nm missed the measured one by 4 percentage points in the median, but by 19 to 28 in copper, TiN and AuAl₂, and in an earlier test by 38 in VN."}, "notes": ["The spectrum is that of independent particles, without local fields or spin–orbit coupling. The free electrons' damping isn't calculated, but taken as 0.1 eV. The transitions between bands are smeared by 0.1 eV, and their lifetimes, which would smooth peaks and dips, are left out.", "A reflectance is a flat surface's at normal incidence, and the colour is that of its mirror reflection in daylight. They and ε are means over polarisations. The film is free-standing and has that mean ε, and the sunlight is AM1.5G. The sphere is far smaller than the wavelength, and a value for a range is a mean over photon energy.", "The lowest plasmon is taken as the first energy at which ε₁ rises through zero with an ε₂ under 2, or under 5 if that zero is sharp. The strongest peak of energy loss can lie far higher."], "values": {"unscreened_plasma_energy_of_free_electrons_eV": 2.95, "least_unscreened_plasma_energy_over_polarisations_eV": 2.67, "polarisation_of_plasmon_and_onset": "in the direction in which the crystal conducts best", "lowest_plasmon_eV": 1.15, "interband_onset_eV": null, "width_of_clear_window_above_plasmon_eV": 0.65, "reflectance_percent": {"450 nm": 26, "550 nm": 29, "633 nm": 27, "650 nm": 26}, "permittivity_at_633_nm": {"ε1": 9.2, "ε2": 2.9}, "interband_ε2": {"0.5 eV": 2.9, "0.75 eV": 1.8, "1 eV": 1.4, "1.25 eV": 1.8, "1.5 eV": 0.85, "2 eV": 3.3, "3 eV": 5.1, "5 eV": 7.6}, "colour_CIELAB": {"L*": 60, "a*": 0, "b*": 2, "C*": 2}, "sunlight_absorbed_by_an_opaque_piece_percent": 70, "daylight_through_a_10_nm_film_percent": 57, "width_of_hyperbolic_range_eV": 0.0, "absorption_of_a_small_sphere_in_water_um2_per_um3": {"400 to 700 nm": 7.3, "700 to 1350 nm": 8.3}, "mean_interband_ε2_from_800_to_2500_nm": 1.7}, "structure": {"cell": {"a": 11.468, "b": 5.114, "c": 7.176, "beta": 108.65}, "sites": [["Sc", "2a", 0, 0, 0], ["Sc", "4i", 0.3482, 0, 0.6912], ["Sc", "4i", 0.3513, 0, 0.1582], ["C", "2b", 0, 0.5, 0], ["S", "2d", 0, 0.5, 0.5], ["S", "4i", 0.1679, 0, 0.834], ["S", "4i", 0.1748, 0, 0.3309]], "relaxed_in": "r²SCAN", "starting_structure": "a calculated one from the Alexandria database"}, "ground_state": {"method": "r²SCAN", "program": "dft", "energy_above_hull_meV_per_atom": 27, "magnetic_order": "none"}, "notes_on_the_results": {"notes": ["The free electrons' plasma energy is 2.95 eV (3.3 along b, 2.9 at 46° from c and 2.7 at 27° from a). The plasmon is given for light polarised in the direction in which the crystal conducts best. With the transitions between bands, the lowest plasmon lies at 1.15 eV, where that polarisation's ε₁ rises through zero and ε₂, with the free electrons' part, is 0.78.", "Up to 8 eV, the mean ε₂ of the transitions between bands has local peaks of 8.9 at 4.0 eV and 8.3 at 5.2 eV. For light polarised in the direction in which the crystal conducts best, the ε₂ of the transitions between bands is already over 1 at 0.3 eV, the lowest energy that is looked at, so no onset is given. But it falls under 1 higher up. Counting only energies below 5 eV, it stays there longest from 0.57 eV, and that stretch ends at 1.81 eV. It stays under 1 from the plasmon up to 1.81 eV, which is a clear window of 0.65 eV.", "At 633 nm, depending on the polarisation, the reflectance runs from 26 to 29%, a contrast of 3 points.", "Between 0.5 and 5 eV, a small sphere of it in water absorbs with its most prominent peak at 0.98 eV, where its cross-section for each volume is 38 μm² per μm³ and ε is −3.5 + 1.3i for the polarisation that absorbs most. The sphere's plasmon needs ε₁ near −3.5 and a small ε₂.", "From 7.15 eV to 7.69 eV, ε₁ is negative for one polarisation and positive for another, and that is the widest of several such stretches. But to count as hyperbolic it has to be larger in size than ε₂ in both, and no such range is 0.05 eV wide. Within that stretch it comes nearest at 7.52 eV, where ε is −0.32 + 5.0i at 9° from a and 0.42 + 4.9i nearly perpendicular to the ab plane.", "The remaining notes are on the crystal's structure and ground state.", "The ground state's Fermi level lies about 0.8 eV above a gap of about 0.6 eV, with 1 electron between them for every 11 atoms."]}, "run_times": {"this_property": ["r²SCAN single point with independent-particle optics (11 atoms, 288 k-points, 130 bands, k·p interpolation between the k-points): 33 s on 16 vCPUs (AMD EPYC)."]}}